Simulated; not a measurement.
{"subject": "In₂O₃ with B on 6.25% of the In sites (1.9×10²¹ cm⁻³)", "series": ["Dopants on 6.25% of the In sites of In₂O₃ (1.9×10²¹ cm⁻³)", "B on In in In₂O₃"], "host": {"name": "In₂O₃", "space_group": "Ia-3", "conventional_vectors_ang": {"a": [0.0, 0.0, -10.157], "b": [0.0, 10.157, 0.0], "c": [10.157, 0.0, 0.0]}, "about": "Its lattice was relaxed beforehand in our DFT code, with r²SCAN.", "conduction_edge_at": "Γ", "valence_edge_at": "0.19 of the way from Γ to H"}, "cell": {"about": "One neutral dopant in a periodic cell with the undoped lattice, so the dopants form an ordered array, all of them substitutional, with no pairs, clusters or compensating defects. It doesn't show whether so much can be dissolved, or how much of it would be active in a real sample. In particular, one neutral dopant can't form a negative DX centre by taking another's electron.", "formula": "In15O24B", "nearest_dopants_apart_ang": 8.8, "vectors_ang": [[-5.078, 5.078, 5.078], [5.078, -5.078, 5.078], [5.078, 5.078, -5.078]]}, "structure": {"method": "r²SCAN in VASP 6.6.1 (our patched build), on a k-mesh of 3×3×3, through Γ, with our own optimiser. PBEsol first relaxed 12 starts with no symmetry in a cell of 80 atoms: the dopant on each of the 2 distinct sites, and on the best one or two, with its neighbours moved out or in, with a bond broken in either of two ways, and shaken. r²SCAN then relaxed the lowest few there, each with the symmetry that it nearly had, and the best once more with no symmetry and a bond stretched. The lowest, and up to three others that might be lower at this concentration, were then relaxed in this cell. A form with less symmetry is taken only if it's lower by about 0.03 eV. In r²SCAN, a dopant whose valence differs from the replaced atom's began with a moment, and unless one is given lost it, or was lower without it. A hybrid's own relaxation, which wasn't run, might trap a carrier that this leaves free.", "site": "In 24d, beside 6 O", "point_group": "1", "keeps_the_site's_symmetry": false, "dopant's_move_ang": 1.05, "bonds_ang": ["O 1.395", "O 1.411", "O 1.414", "O 3.077", "O 3.110", "O 3.337"], "the_replaced_atom's_bonds_ang": ["O 2.135", "O 2.135", "O 2.205", "O 2.205", "O 2.228", "O 2.228"], "atoms_near_the_dopant_ang": ["B 0.000 0.000 0.000", "O 0.960 0.719 -0.713", "O -0.587 0.467 1.195", "O -0.611 -1.132 -0.586", "In -2.094 -0.426 -2.129", "In -2.083 2.125 0.767", "O 2.163 -2.012 -0.859", "O 2.208 1.167 1.854", "In 0.406 2.414 -2.043", "O -3.074 0.966 -0.740", "O -0.671 0.941 -3.119", "O 1.705 -1.896 2.154", "In 0.542 -2.598 -2.037", "In 0.545 1.727 2.959", "O -1.116 3.282 -0.733", "In -2.064 -3.004 0.154", "In -2.048 -0.501 2.989", "In 2.998 2.088 0.228", "In 3.056 -0.556 -2.018", "O -0.610 3.220 2.014", "O -1.017 -1.815 -3.368", "O -3.024 -1.925 1.701", "O 1.669 3.551 -0.663", "O -3.430 -1.773 -1.072", "O -3.407 0.880 2.022", "O 1.700 -1.383 -3.504"], "other_forms": [{"energy_over_it_eV": 0.26, "site": "In 8b, beside 6 O", "point_group": "3", "keeps_the_site's_symmetry": false, "dopant's_move_ang": 1.04, "bonds_ang": ["O 1.410", "O 1.410", "O 1.410", "O 3.010", "O 3.010", "O 3.010"]}], "notes": ["Another site or form lies close, and the other methods might prefer it."]}, "lattice_strain": {"method": "r²SCAN in VASP 6.6.1 (our patched build): the doped cell's stress, less the undoped cell's and corrected for the plane waves' cutoff and the forces left on its atoms, over the host's stiffness. This is the strain that would free the cell, to first order, averaged over the dopant's orientations. It includes the free carriers' own effect. The bands below are at the undoped lattice, and the gap's further change is the undoped host's under this strain, in r²SCAN.", "known_error": "Against measured lattices, for 17 dopants in Si, Ge, diamond, GaAs, GaSb and two oxides, the median error in the strain over the dopants' density was 0.25 Å³, or 9%, with every sign right, which passed our check. In those oxides, Nb's in SrTiO₃ was 1% too large, and Sn's in In₂O₃ 37% too small. It has no layered host.", "mean_linear_strain_percent": -0.28, "linear_strain_over_the_dopants'_density_ang3": -1.47, "gap's_further_change_eV": 0.048}, "bands": {"method": "Each method is a self-consistent run in VASP 6.6.1 (our patched build) on the structure above, with a Gaussian smearing of 0.08 eV and no spin–orbit coupling. Our own script unfolds its orbitals by projecting them on the host's Bloch states. A doped cell's band edge is where most of the weight of the host's edge state has gone, so the dopant's own states may lie in the gap beyond it. Where the dopant splits degenerate states, an edge or valley is the mean of those that fold onto one k-point of the cell. Changes are from the same cell with no dopant, and an edge's own shift is against the mean potential at the cores of the host's atoms beyond the dopant's neighbours. A share on an atom is that of the weight within all the atoms' spheres. Carriers count as free where over half of their orbital (or 35%, if that gives a whole number of them) lies on the host's few states nearest the edge, or nearly all on its nearest dozen, and the edge itself holds some. Two filled orbitals that share one such state evenly count as one. The plane waves reach 430 eV, with the PAW files B_GW, In_d_GW and O_GW. Levels are from the doped cell's valence edge, and their ranges are over the k-points that were run. The dopant's own are the states with over a quarter of their weight on it, within the energies that were looked at.", "known_error": "For 11 isovalent dopants in tetrahedral hosts and In₂O₃, HSE06's change of gap, with the lattice free, always had the measured sign, and a median error of 0.02 eV, or 18% (15 to 34% in the meta-GGAs). It missed our check on the differences between one host's dopants. In our tests on F in ZnO and Al in Si, a cutoff of 620 eV with finer grids moved the meta-GGAs' change of gap, Fermi level and mass by at most 1%. For Al in 54 atoms of Si, a finer k-mesh moved HSE06's by 3%, 1% and under 1%. The array's shape matters. For 147 dopants in two shapes of cell, scaled to one concentration, r²SCAN's change of gap differed by a median of 0.012 eV (28% of it), and for one in ten by over 0.04 eV, or more than its own size. ", "HSE06, a screened hybrid": {"k_mesh": "2×2×2, shifted off Γ", "spin": "It was run without spin.", "outcome": "It gives no free carriers.", "undoped_gap_eV": 2.587, "gap_change_eV": 0.031, "conduction_edge": {"shift_eV": 0.096, "weight_kept_percent": 90, "on_the_dopant_percent": 0.7}, "valence_edge": {"shift_eV": 0.066, "weight_kept_percent": 72, "on_the_dopant_percent": 0.0, "split_between": [{"shift_eV": -0.042, "weight_percent": 12}, {"shift_eV": 0.069, "weight_percent": 39}, {"shift_eV": 0.231, "weight_percent": 10}]}, "gap_between_the_cell's_filled_and_empty_bands_at_the_k_points_run_eV": 2.375, "conduction_band_at_the_level_that_one_electron_for_each_dopant_would_reach": {"slope_over_the_undoped_band's": 0.97, "with_only_the_seven_nearest_put_down_to_the_array": 0.97, "with_the_array's_own_slowing": 0.95, "weight_kept_percent": 87, "on_the_dopant_percent": 0.6, "mostly_in_its_shell": "s", "on_the_replaced_atom_when_undoped_percent": 3.2}, "impurity_bands_in_the_gap": [{"mean_eV": 0.16, "range_eV": [0.08, 0.24], "filled_percent": 100, "on_the_dopant_percent": 0, "on_its_neighbours_percent": 60, "can_hold_electrons": 4}], "energies_looked_at_eV": [-1.1, 6.1], "notes": ["The cell's own gap is narrower than that between these edges, since other states lie between them."]}, "r²SCAN, a meta-GGA": {"k_mesh": "5×5×5, through Γ", "spin": "It was run without spin.", "outcome": "It gives no free carriers.", "undoped_gap_eV": 1.647, "gap_change_eV": 0.045, "conduction_edge": {"shift_eV": 0.09, "weight_kept_percent": 89, "on_the_dopant_percent": 0.6}, "valence_edge": {"shift_eV": 0.045, "weight_kept_percent": 63, "on_the_dopant_percent": 0.0, "split_between": [{"shift_eV": -0.014, "weight_percent": 13}, {"shift_eV": 0.063, "weight_percent": 41}, {"shift_eV": 0.308, "weight_percent": 8}]}, "gap_between_the_cell's_filled_and_empty_bands_at_the_k_points_run_eV": 1.366, "conduction_band_at_the_level_that_one_electron_for_each_dopant_would_reach": {"slope_over_the_undoped_band's": 0.97, "with_only_the_seven_nearest_put_down_to_the_array": 0.97, "with_the_array's_own_slowing": 0.95, "weight_kept_percent": 87, "on_the_dopant_percent": 0.5, "mostly_in_its_shell": "s", "on_the_replaced_atom_when_undoped_percent": 3.4}, "impurity_bands_in_the_gap": [{"mean_eV": 0.19, "range_eV": [0.02, 0.33], "filled_percent": 100, "on_the_dopant_percent": 0, "on_its_neighbours_percent": 60, "can_hold_electrons": 6}], "energies_looked_at_eV": [-1.0, 5.2], "notes": ["The cell's own gap is narrower than that between these edges, since other states lie between them."]}, "TASK, a meta-GGA made for band gaps": {"k_mesh": "5×5×5, through Γ", "spin": "It was run without spin.", "outcome": "It gives no free carriers.", "undoped_gap_eV": 2.665, "gap_change_eV": 0.029, "conduction_edge": {"shift_eV": 0.089, "weight_kept_percent": 90, "on_the_dopant_percent": 0.7}, "valence_edge": {"shift_eV": 0.06, "weight_kept_percent": 52, "on_the_dopant_percent": 0.0, "split_between": [{"shift_eV": -0.016, "weight_percent": 16}, {"shift_eV": 0.084, "weight_percent": 36}, {"shift_eV": 0.326, "weight_percent": 8}]}, "gap_between_the_cell's_filled_and_empty_bands_at_the_k_points_run_eV": 2.362, "conduction_band_at_the_level_that_one_electron_for_each_dopant_would_reach": {"slope_over_the_undoped_band's": 0.97, "with_only_the_seven_nearest_put_down_to_the_array": 0.96, "with_the_array's_own_slowing": 0.94, "weight_kept_percent": 87, "on_the_dopant_percent": 0.5, "mostly_in_its_shell": "s", "on_the_replaced_atom_when_undoped_percent": 3.3}, "impurity_bands_in_the_gap": [{"mean_eV": 0.2, "range_eV": [0.04, 0.33], "filled_percent": 100, "on_the_dopant_percent": 0, "on_its_neighbours_percent": 60, "can_hold_electrons": 6}], "energies_looked_at_eV": [-1.0, 6.2], "notes": ["The cell's own gap is narrower than that between these edges, since other states lie between them."]}, "LAK, a meta-GGA made for gaps and bonding": {"k_mesh": "5×5×5, through Γ", "spin": "It was run without spin.", "outcome": "It gives no free carriers.", "undoped_gap_eV": 1.915, "gap_change_eV": 0.002, "conduction_edge": {"shift_eV": 0.063, "weight_kept_percent": 90, "on_the_dopant_percent": 0.6}, "valence_edge": {"shift_eV": 0.061, "weight_kept_percent": 50, "on_the_dopant_percent": 0.0, "split_between": [{"shift_eV": -0.006, "weight_percent": 17}, {"shift_eV": 0.076, "weight_percent": 37}, {"shift_eV": 0.337, "weight_percent": 8}]}, "gap_between_the_cell's_filled_and_empty_bands_at_the_k_points_run_eV": 1.569, "conduction_band_at_the_level_that_one_electron_for_each_dopant_would_reach": {"slope_over_the_undoped_band's": 0.97, "with_only_the_seven_nearest_put_down_to_the_array": 0.97, "with_the_array's_own_slowing": 0.95, "weight_kept_percent": 87, "on_the_dopant_percent": 0.6, "mostly_in_its_shell": "s", "on_the_replaced_atom_when_undoped_percent": 3.4}, "impurity_bands_in_the_gap": [{"mean_eV": 0.2, "range_eV": [0.02, 0.35], "filled_percent": 100, "on_the_dopant_percent": 0, "on_its_neighbours_percent": 61, "can_hold_electrons": 6}], "energies_looked_at_eV": [-1.0, 5.4], "notes": ["The cell's own gap is narrower than that between these edges, since other states lie between them."]}, "agreement": "The methods agree on the number of free carriers. At the undoped lattice the gap widens in HSE06, r²SCAN and TASK, and changes by no more than 0.01 eV in LAK."}, "run_times": ["PBEsol relaxation of a doped cell in VASP, 13 runs (80 atoms): 291 to 2,142 s each on 8 vCPUs (AMD EPYC, Intel Xeon).", "r²SCAN relaxation of a doped cell in VASP, 5 runs (80 atoms): 2,631 to 5,690 s each on 32 vCPUs (AMD EPYC, Intel Xeon).", "r²SCAN relaxation of a doped cell in VASP, 2 runs (40 atoms): 813 to 2,141 s each on 16 vCPUs (Intel Xeon).", "r²SCAN stress of the doped cell in VASP (40 atoms): 2,482 s on 32 vCPUs (AMD EPYC).", "r²SCAN stress of the undoped cell in VASP (40 atoms): 1,062 s on 16 vCPUs (AMD EPYC).", "r²SCAN bands of the doped cell in VASP (40 atoms): 1,965 s on 32 vCPUs (AMD EPYC).", "r²SCAN bands of the undoped cell in VASP (40 atoms): 1,130 s on 16 vCPUs (AMD EPYC).", "TASK bands of the doped cell in VASP (40 atoms): 2,584 s on 32 vCPUs (Intel Xeon).", "TASK bands of the undoped cell in VASP (40 atoms): 788 s on 16 vCPUs (AMD EPYC).", "LAK bands of the doped cell in VASP (40 atoms): 2,322 s on 32 vCPUs (AMD EPYC).", "LAK bands of the undoped cell in VASP (40 atoms): 787 s on 16 vCPUs (AMD EPYC).", "HSE06 bands of the doped cell in VASP (40 atoms): 1,707 s on 32 vCPUs (AMD EPYC).", "HSE06 bands of the undoped cell in VASP (40 atoms): 1,181 s on 32 vCPUs (AMD EPYC)."]}